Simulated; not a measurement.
{"formula": "BaSrAs2", "space_group": "P-62m", "property": "refractive index and optical absorption", "method": {"name": "r²SCAN+rVV10 by independent particles, moved to HSE06's gap, without excitons, local fields, phonons or spin–orbit coupling", "program": "dft", "known_error": "In our tests on 54 crystals with direct gaps over 1.2 eV, it missed the refractive index measured below the gap by 3% on average, while Abbe numbers were about a quarter too high, and absorption near the edge was often only half the measured."}, "notes": ["Local fields, which are strong in a molecule or a molecular ion, would lower the index most along its bonds, and can halve the birefringence."], "caution": "Some of these results are doubtful; see the notes after them.", "structure": {"cell": {"a": 8.446, "c": 6.439}, "sites": [["Ba", "3f", 0.3595, 0, 0], ["Sr", "3g", 0.6901, 0, 0.5], ["As", "2e", 0, 0, 0.1976], ["As", "4h", "1/3", "2/3", 0.3052]], "relaxed_in": "r²SCAN+rVV10", "starting_structure": "a calculated one from the Open Quantum Materials Database"}, "values": {"refractive_index_at_long_wavelengths": 2.71, "electronic_permittivity": 7.33, "refractive_index_at_589_nm": 3.37, "refractive_index_at_589_nm_by_polarisation": {"across c": 2.92, "along c": 4.12}, "birefringence_at_long_wavelengths": 0.522, "birefringence_at_589_nm": 1.202, "abbe_number": null, "onset_of_direct_absorption_at_1_per_μm_eV": 1.69, "onset_above_band_gap_eV": 0.78, "onset_of_direct_absorption_at_10_per_μm_eV": 2.13, "direct_absorption_at_589_nm_per_μm": 9.0, "efficiency_of_an_ideal_solar_cell_0.5_μm_thick_by_direct_absorption_percent": 14.6}, "ground_state": {"method": "r²SCAN+rVV10", "program": "dft", "energy_above_hull_meV_per_atom": 3, "magnetic_order": "none"}, "notes_on_the_results": {"notes": ["Every transition is moved up by 0.42 eV, which makes the least direct gap 1.28 eV, as in HSE06. The band gap in HSE06 is 0.92 eV, and without phonons nothing is absorbed between the two.", "The transition across r²SCAN+rVV10's least direct gap, at A, is weak: its Kane energy 2|p|²/m is 0.12 eV, as a mean over polarisations (0.18 across c and 0.00 along c). That is summed over the 2 transitions within about 0.03 eV of the lowest. The first transition at that point whose mean Kane energy is 1 eV or more lies 1.70 eV higher.", "Direct absorption that is under 1 per μm, but can still matter in a thick piece, begins at the least direct gap of 1.28 eV.", "Some polarisation reaches 1 per μm at 1.60 eV, and at 1.73 eV all of them do, a spread of 0.13 eV. By axis, it is first reached at 1.73 eV across c and 1.60 eV along c.", "Up to 8 eV, the mean ε₂, smoothed, has peaks of 4.4 at 2.3 eV, 10 at 3.6 eV, 10 at 5.1 eV and 5.3 at 7.0 eV.", "Light of 589 nm lies above the direct gap, so the index there is the real part of a complex one, which we haven't tested and which can change fast with the wavelength. The mean index doesn't rise from 656 nm to 486, where it is 3.18 and 2.83, so it has no Abbe number.", "Sunlight (AM1.5G) offers 52.1 mA/cm² above the band gap of 0.92 eV, of which a film 500 nm thick on a mirror, with no reflection at its front, absorbs 26.0 by direct transitions. With only the radiative loss of a perfect absorber with that gap, a film's efficiency would be 14.6%. With so indirect a gap a real film also absorbs with a phonon's help, as silicon does, and could be far more efficient.", "Spin–orbit coupling, which is left out, narrows the band gap by 0.08 eV, and may move the onsets by as much.", "The onsets share the error of HSE06's gap. In our tests on 27 semiconductors to which it gave under 1 eV, HSE06 missed the measured gap by 0.2 eV on average.", "The remaining notes are on the crystal's structure and ground state.", "At its size, the gap in r²SCAN+rVV10 is typically 20 to 40% too narrow, by our tests, and can be under half the real one."]}, "run_times": {"this_property": ["HSE06 single point with band energies (12 atoms, 80 k-points, bands at 4 k-points): 53 s on 16 vCPUs (AMD EPYC).", "r²SCAN+rVV10 single point with independent-particle optics, 2 runs (12 atoms, 150 k-points): 64 s (1 k-point for the optics, 51 empty bands) and 19 min (99 empty bands) on 4 vCPUs (AMD EPYC).", "Together these used 96 vCPU-minutes."]}}